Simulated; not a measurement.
{"formula": "La5PtGa2", "space_group": "Pbam", "property": "orbital make-up of the electronic states", "method": {"name": "r²SCAN, with Löwdin's projections of the states", "program": "our DFT code", "known_error": "In our tests on 61 crystals, our DFT code and VASP agreed within 0.05 eV on a centre and 1 point on a share nine times in ten, but another choice of orbitals often changes a share by 10 to 60% of itself, and typically moves a centre by 0.1 eV, or by 0.3 for an early metal's d and 0.7 for a metal's p."}, "notes": ["Our DFT code projects the states on free atoms' orbitals, made orthogonal by Löwdin's method, and our own script averages over energy, so counts and shares are approximate.", "A shell's centre is the mean energy of the middle 80% of its filled states, over all its element's atoms, and its marks are the means around their 10% and 90% points. Its count includes its share of the bonds, so a formally empty shell has one too.", "Energies are from the Fermi level, and states are counted down to −12 eV, or −17 for La 5d, Ga 4s and Ga 4p. A shell may have gaps between its marks, so its centre is a mean and needn't be a level. Weight in a distant band can pull a mark far out, and the centre too.", "Densities of states are of both spins, and are converged to about 5%, except beside narrow peaks and in dips. Those at the Fermi level are averaged over about 0.1 eV, so beside a steep edge they take in its tail.", "The rest of the states lies in shells that aren't named, such as most elements' outer s, or in no orbital, as between the atoms. Most metals' empty p shells aren't projected on, so their neighbours' counts and shares take in part of that weight.", "The d shell of La is wide enough to take in part of the neighbours' states, so its weight in the filled states and at the Fermi level can be too high.", "The f shell of La is empty in the free atom, so its count is mixed in from other states, and its weight in the filled states and at the Fermi level depends much on the projection.", "These states are calculated without spin–orbit coupling, which would split Pt 5d."], "structure": {"cell": {"a": 7.888, "b": 12.689, "c": 4.808}, "sites": [["La", "2a", 0, 0, 0], ["La", "4g", 0.1507, 0.2906, 0], ["La", "4h", 0.1851, 0.5781, 0.5], ["Pt", "2c", 0, 0.5, 0], ["Ga", "4h", 0.071, 0.8336, 0.5]], "relaxed_in": "r²SCAN", "starting_structure": "a calculated one from the Alexandria database"}, "values": {"filled_shells": {"La 5d": {"electrons_per_atom": 2.1, "centre_eV": -1.56, "lower_mark_eV": -4.7, "upper_mark_eV": -0.2}, "La 4f": {"electrons_per_atom": 0.1, "centre_eV": -1.35, "lower_mark_eV": -4.2, "upper_mark_eV": -0.1}, "Pt 5d": {"electrons_per_atom": 8.8, "centre_eV": -3.89, "lower_mark_eV": -4.1, "upper_mark_eV": -3.6}, "Ga 4s": {"electrons_per_atom": 1.2, "centre_eV": -5.64, "lower_mark_eV": -6.0, "upper_mark_eV": -4.7}, "Ga 4p": {"electrons_per_atom": 2.2, "centre_eV": -1.04, "lower_mark_eV": -2.0, "upper_mark_eV": -0.3}}, "states_at_the_fermi_level_per_eV_per_atom": 1.08, "mean_states_per_eV_per_atom_in_ranges_from_the_fermi_level": {"−1.5 to 0 eV": 0.94, "−0.3 to 0 eV": 1.02, "0 to 0.3 eV": 1.07, "0 to 1.5 eV": 1.16}, "shares_at_the_fermi_level_percent": {"La 5d": 63, "Ga 4p": 17, "La 4f": 7, "Pt 5d": 2, "Ga 4s": 1, "the rest": 9}, "states_at_the_fermi_level_per_eV_per_atom_of_its_element": {"La 5d": 1.09, "La 4f": 0.13, "Pt 5d": 0.18, "Ga 4s": 0.028, "Ga 4p": 0.75}}, "ground_state": {"method": "r²SCAN", "program": "our DFT code", "energy_above_hull_meV_per_atom": 33, "magnetic_order": "none"}, "notes_on_the_results": {"notes": ["Within 1.5 eV of the Fermi level the density of states, per eV and atom and averaged over about 0.1 eV, is highest (1.53) at +0.95 eV. Within 1.5 eV of the Fermi level it is lowest (0.53) at the lower end of that range."]}, "run_times": {"this_property": ["Our DFT code, r²SCAN single point with density of states (16 atoms, 120 k-points, 756-point k-mesh for the density of states): 68 s on 16 vCPUs (AMD EPYC)."]}}